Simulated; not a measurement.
{"formula": "HgI2", "space_group": "P4_2/nmc", "property": "Bader charges", "method": {"name": "r²SCAN+rVV10, with Bader's analysis of the density", "program": "our DFT code", "known_error": "In our tests on over 100 crystals, our DFT code's and VASP's mean charges of an element differed by 0.01 e in the median, and by about 0.3 e at most, in perchlorates, where our DFT code's match a calculation with all the electrons."}, "notes": ["A Bader charge is not an oxidation state: in a salt it's usually smaller, and in an alloy it also counts how the atoms share the space.", "Our own script averages the atoms' charges, and gives any maximum of the density on a bond between two like atoms of a non-metal or metalloid to those atoms.", "The values leave out spin–orbit coupling.", "The remaining notes are on the crystal's structure and ground state.", "The gap of a halide in r²SCAN+rVV10 is typically 25 to 35% too narrow, by our tests.", "With spin–orbit coupling a gap in r²SCAN+rVV10 is usually too narrow, so it needn't be nearer the real one than the gap without."], "caution": "The crystal's structure or ground state is in some doubt; see the notes after the results.", "values": {"mean_charges_e": {"Hg": 0.44, "I": -0.22}, "mean_basin_volumes_Å3": {"Hg": 28.0, "I": 46.4}}, "structure": {"origin_choice": 2, "cell": {"a": 8.845, "c": 12.345}, "sites": [["Hg", "8g", 0.25, 0.001, 0.1243], ["I", "4c", 0.75, 0.25, 0.0162], ["I", "4d", 0.25, 0.25, 0.4807], ["I", "8f", 0.5153, 0.4847, 0.25]], "relaxed_in": "r²SCAN+rVV10", "starting_structure": "a measured one from the Crystallography Open Database"}, "ground_state": {"method": "r²SCAN+rVV10", "program": "our DFT code", "energy_above_hull_meV_per_atom": 5, "magnetic_order": "none"}, "notes_on_the_results": {"notes": ["The remaining notes are on the crystal's structure and ground state.", "The crystal lies 5 meV per atom above another structure of this formula, a measured one (COD 1535615) in space group Cmc2_1.", "The ground state's band edges weren't searched for again with spin–orbit coupling, so its gap with that may be too wide."]}, "run_times": {"this_property": ["Our DFT code, r²SCAN+rVV10 single point with Bader charges (24 atoms, 36 k-points): 35 s on 16 vCPUs (Intel Xeon)."]}}